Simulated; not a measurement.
{"title": "A matched pair for the selective deposition of HfO₂: HfCp(NMe₂)₃, with IMe as the inhibitor, on Cu(111) and on SiO₂", "precursor": "HfCp(NMe₂)₃ [(cyclopentadienyl)tris(dimethylamido)hafnium]", "inhibitor": "IMe [1,3-dimethylimidazol-2-ylidene]", "co-reactant": "H₂O [water]", "series": ["Selective deposition: HfCp(NMe₂)₃ [(cyclopentadienyl)tris(dimethylamido)hafnium], after each inhibitor, on two surfaces. The first is bare Cu(111), and the second is amorphous SiO₂ with 4.1 OH per nm²"], "method": "Plane-wave PAW DFT, on periodic slabs. Learned potentials quenched any glass and proposed the poses and paths, and r²SCAN+rVV10 refined the lowest, so it gives the structures, bond lengths and charges. The other functionals' energies are single points on those structures, with hybrids only where the slab has a gap. A lower pose or path may exist, and only a few sorts of first reaction were searched. On a layer those were up to three sorts at what is left of the surface, and one attack on the inhibitor.", "known_errors": "Such calculations failed our test of whether they predict a measured selectivity. A kinetic rule, which we fixed beforehand, turned their energies into a call of growth on one surface, on the other, or with no selectivity. It was right for 22 of 50 published cases (44%), where always saying “no selectivity” is right for 25. Of the 25 selective cases it got 6 and had 3 backwards, and it called 9 of the other 25 selective. Where all the functionals agreed it was right for 19 of 38. On 24 further cases it got 11, as does that same guess. This tests the slabs, the energies and that rule together, and says nothing of any one energy's accuracy. The simpler comparisons of rates that are given here weren't tested themselves, and neither they nor the methods' agreement should be read as a forecast of whether or where a film grows. Each surface is one small, ideal patch, which is taken to stay as it is. A rate is that of the most reactive site that was found, however scarce, so a face with few such sites can seem as reactive as one with many. Steps, grain boundaries, dirt, later reactions, the precursor's decomposition in the gas and the growth of nuclei are left out, so a ratio of first steps' rates isn't a film's selectivity. This method's transition states missed our check against measurements: r²SCAN+rVV10 put 18 of 19, mostly of small molecules on silicon and metals, lower against the gas than experiments do, and was off by 0.38 eV on average (76% of their mean size, or 3.7 decades in a rate at 250 °C), and rev-vdW-DF2 by 0.30 eV (59%). A second check judged r²SCAN+rVV10's mean errors by pass marks that we fixed beforehand. Its measurements are mostly of small molecules, and its desorptions mostly of weakly bound ones, near 200 K. The 55 free-energy barriers to desorption from metals were 22% off, mostly too high, which passes, but is no better than guessing one value for all (rev-vdW-DF2 was 30% off, mostly too low, and misses). Without Au and Ag r²SCAN+rVV10's error is 32%, which would miss. The 31 on bare oxides and graphite were 18% off, which passes (rev-vdW-DF2 was 29% off, and misses). The 20 prefactors of desorption were 1.5 decades off, mostly too high, which only just passes, but is no better than guessing one value for all. The 16 free-energy barriers to a first reaction on metals were 26% off, mostly too low, which misses (rev-vdW-DF2 was 26% off, mostly too low, and misses). The 14 free-energy barriers to a layer's decomposition on metals were 51% off, mostly too high, which misses, and is no better than guessing one value for all (rev-vdW-DF2 was 50% off, and misses). The worst was four times too high, in a perfect layer that left its fragments no free site, and 3 more layers gave no value. The 10 chances that a precursor reacts at a collision were 4.2 decades off, too high in 8, which misses, and is no better than guessing one value for all (rev-vdW-DF2 was 4.0 decades off, too high in 8, and misses). About half of those references are our estimates from the dose that saturates a face, whereas the calculation is for its best site. The 12 chances that H₂ or CH₄ reacts at a collision with a metal were 1.6 decades off, too high in 12, which passes (rev-vdW-DF2 was 1.0 decades off, too high in 10, and passes). The 43 full layers' densities were 27% off, which misses. On metals the outcome was right for 42 of 43 molecules that react on heating, and 18 of 27 that leave whole, which misses. Another 5 of its slowest cases hadn't ended. No rate was checked for a precursor of Mo, Ru or Hf, on a native oxide, or for any precursor on a layer. The SiO₂ slab isn't in its lowest form. The values here count from the slab as it was prepared, unless they say otherwise.", "definitions": "Energies are electronic ones, in eV, with no zero-point term. A binding energy, a top and a reaction energy count from the surface and the molecule apart, and are negative where they lie lower. A reaction's top is its highest saddle, or what stands in for one, and its products may lie higher still. Its barrier is that top above the whole molecule's bound state, as it's given. No barrier was searched between that state and the gas or a path's start, so the desorption barrier is taken as the binding's size. A reaction's values are those of the site where its path was followed, and its product may lie lower at another. A table of the fastest reaction's rates takes each method's own fastest at each temperature. But on a layer each reaction's way in from the gas was followed too, and gives the top where it's the harder step. A layer's loss counts from the intact layer, with any co-reactant apart. It's that of one of the better-held molecules, so a weaker one may go sooner, and the last ones later. A method that has no value for it is given r²SCAN+rVV10's in the fates. Those and the uptakes are a freshly dosed layer's, before any co-reactant. A star marks what is bound to the surface, and ·H a molecule or ligand that has taken up a hydrogen.", "rates": {"about": "Rates are by transition-state theory, from each named method's energies on r²SCAN+rVV10's structures, with a value for each temperature. The spread is the range of the methods' logarithms. rev-vdW-DF2 and optB88-vdW are close kin, so their agreement shows little. Gases are ideal, with their translation, rigid rotation, symmetry number and spin. Calculated vibrations are r²SCAN+rVV10's harmonic ones, of the whole molecule and of the surface's light atoms that it engages. A small imaginary one counts as real, and any under 50 cm⁻¹ is raised to that. Estimated vibrations come from a rule of ours, which turns a gas's rigid motions into soft vibrations and is fitted to calculated ones, so their prefactors are only typical ones. On 919 calculated states, most of them outside that fit, it misses the free energy's thermal part by 12% on average (about 13-fold in a rate at 280 °C), and by far more with bulky ligands, so it's shifted to match a like calculated state where there is one. For a bulky precursor that is bonded or reacting on an insulator's layer, that shift instead comes from fits of ours to how tightly its structure is held, made on about 4,000 calculated states. With each face left out in turn, they miss those states' thermal part by 5% on average (about threefold in a rate at 250 °C). They're less sure in the most crowded states, and at a top that is no saddle. On a conductor's layer the same fits are used, and are less sure, since they were made on insulators. They're corrected there by half of their mean miss on the clean face, for that precursor or else for others. Every site is taken to cover 0.2 nm², to match the calculated one, to ignore its neighbours and to trap each molecule that strikes it while it's empty. Desorption follows from that by detailed balance. “At once” marks a constant over kT/h, about 10¹³ s⁻¹, where this theory fails and no spread is given. A reaction's rate is how fast an unreacted site is converted for good, if that were its only reaction. A product can fall back until its by-product leaves, or until a further step uses it up, which is assumed to take a second. Only the time that a site spends unreacted is counted, so a rate can exceed that step's. A layer's group that leaves as a molecule counts as lost only once it's in the gas. An H atom that splits off an arriving molecule on a metal is assumed not to return. The rate includes the wait for a molecule, so it can't exceed the collisions, and methods that all reach that limit may still differ on the barrier. Tunnelling, other conformers and a weakly bound molecule's free gliding are left out, so the spread isn't the whole error. These are single steps on an ideal face, and not rates of growth.", "celsius": [150, 250, 350], "pressures_Pa": {"precursor": 10, "inhibitor": 100, "co-reactant": 100}}, "surfaces": {"Cu(111)": {"is": "bare Cu(111)", "work_function_eV": {"r²SCAN+rVV10": 4.93}}, "SiO₂": {"is": "amorphous SiO₂ with 4.1 OH per nm²", "note": "This is one patch of 1.5 nm² of one glass, whose sites differ from each other and from other patches'. It has strained small rings, and hollows about 5 Å deep.", "slab's_band_edges_from_the_vacuum_eV": {"r²SCAN+rVV10": {"highest_filled": -8.15, "lowest_empty": -1.93}, "HSE06-D3(BJ)": {"highest_filled": -9.09, "lowest_empty": -1.75}}}}, "precursor_on_the_clean_surfaces": {"Cu(111)": {"cell": "0.88 nm², 64 atoms before the gas, 4×4 k-points and 510 eV", "doubts": ["Some of these results are doubtful; see the notes after them."], "whole_molecule": {"held_by": "3 bonds between its N and the face's Cu and 3 bonds between its Hf and the face's Cu", "shortest_distances_Å": {"its N to the face's Cu": 2.24, "its Hf to the face's Cu": 3.09}, "its_most_stretched_bond": "Hf–N, by 4%", "bader_charge_of_the_bound_molecule_e": 0.0, "binding_energy_eV": {"r²SCAN+rVV10": -1.37, "rev-vdW-DF2": -0.8, "optB88-vdW": -1.01, "spread": "0.57 eV (42%)"}, "vibrations": "calculated", "desorption": {"log10_prefactor_per_second_at_250_C": 21.4, "log10_rate_constant_per_second": {"r²SCAN+rVV10": [5.9, 8.9, 10.8], "rev-vdW-DF2": [12.6, "at once", "at once"], "optB88-vdW": [10.1, 12.3, "at once"], "spread": [6.7, null, null]}}}, "fastest_reaction_by_r²SCAN+rVV10_at_250_C": {"equation": "HfCp(NMe₂)₃ → C₁₁H₂₂HfN₃* + H*, by C–H scission", "doubts": ["Some of these results are doubtful; see the notes after them."], "sort": "scission of one of its C–H bonds", "lengths_at_its_top_Å": {"C–H, parting": 1.83}, "bader_charge_of_the_gas's_atoms_at_its_end_e": 0.03, "barrier_eV": {"r²SCAN+rVV10": 0.72, "rev-vdW-DF2": 0.46, "optB88-vdW": 0.47, "spread": "0.26 eV (36%)"}, "reaction_energy_eV": {"r²SCAN+rVV10": -0.87, "rev-vdW-DF2": -0.5, "optB88-vdW": -0.7, "spread": "0.37 eV (43%)"}, "vibrations": "calculated", "log10_prefactor_per_second_at_250_C": 15.0, "notes_on_the_results": {"doubts": ["By r²SCAN+rVV10 at 250 °C its H could return within a second, so its rate holds only if that H is carried off."]}}, "log10_rate_of_the_fastest_reaction_per_site_per_second": {"r²SCAN+rVV10": [4.1, 3.9, 3.3], "rev-vdW-DF2": [2.5, 1.6, 0.9], "optB88-vdW": [4.0, 3.3, 2.5], "spread": [1.6, 2.3, 2.4]}, "other_reactions": [{"equation": "HfCp(NMe₂)₃ → Hf(C₅H₅)(NMe₂)₂* + NMe₂*", "doubts": ["Some of these results are doubtful; see the notes after them."], "r²SCAN+rVV10": {"reaction_energy_eV": -1.3}, "notes_on_the_results": {"doubts": ["At 250 °C its product mostly falls back.", "On its path the molecule comes near its periodic image, so the values include that contact."]}}, {"equation": "HfCp(NMe₂)₃ → Hf(NMe₂)₃* + C₅H₅*", "doubts": ["Some of these results are doubtful; see the notes after them."], "r²SCAN+rVV10": {"reaction_energy_eV": -1.75}, "notes_on_the_results": {"doubts": ["Another proposed path, which might be lower, came to nothing in DFT.", "On its path the molecule comes near its periodic image, so the values include that contact.", "Its reaction energy is that of a lower form of the product, to which no way was calculated."]}}], "notes_on_the_results": {"doubts": ["The bound molecule comes within 2.3 Å of its periodic image, so its energy includes that contact."]}}, "SiO₂": {"cell": "1.45 nm², 101 atoms before the gas, 1×1 k-points and 540 eV", "doubts": ["Some of these results are doubtful; see the notes after them."], "whole_molecule": {"held_by": "1 hydrogen bond between its N and the face's H", "shortest_distances_Å": {"its N to the face's H": 1.6}, "its_most_stretched_bond": "Hf–N, by 5%", "bader_charge_of_the_bound_molecule_e": 0.15, "binding_energy_eV": {"r²SCAN+rVV10": -1.3, "rev-vdW-DF2": -1.15, "optB88-vdW": -1.51, "HSE06-D3(BJ)": -1.37, "ωB97M-V": -1.32, "spread": "0.36 eV (28%)"}, "vibrations": "calculated", "desorption": {"log10_prefactor_per_second_at_250_C": 20.6, "log10_rate_constant_per_second": {"r²SCAN+rVV10": [6.2, 9.0, 10.9], "rev-vdW-DF2": [8.0, 10.4, 12.0], "optB88-vdW": [3.7, 6.9, 9.1], "HSE06-D3(BJ)": [5.4, 8.3, 10.3], "ωB97M-V": [6.0, 8.8, 10.7], "spread": [4.3, 3.5, 2.9]}}}, "fastest_reaction_by_r²SCAN+rVV10_at_250_C": {"equation": "O–H* + HfCp(NMe₂)₃ → O–Hf(C₅H₅)(NMe₂)₂* + HNMe₂", "sort": "exchange of its NMe₂ with the face's O–H", "lengths_at_its_top_Å": {"O–H, parting": 1.85, "H–N, forming": 1.02, "Hf–O, forming": 2.92}, "barrier_eV": "Its top lies below the bound state that is given.", "reaction_energy_with_the_by_product_in_the_gas_eV": {"r²SCAN+rVV10": -1.74, "rev-vdW-DF2": -1.66, "optB88-vdW": -1.95, "HSE06-D3(BJ)": -1.9, "ωB97M-V": -1.85, "spread": "0.29 eV (17%)"}, "desorption_barrier_of_the_by_product_eV": {"r²SCAN+rVV10": 0.58, "rev-vdW-DF2": 0.46, "optB88-vdW": 0.57, "HSE06-D3(BJ)": 0.44, "ωB97M-V": 0.62, "spread": "0.18 eV (31%)"}, "vibrations": "calculated"}, "log10_rate_of_the_fastest_reaction_per_site_per_second": {"r²SCAN+rVV10": [4.1, 4.1, 4.0], "rev-vdW-DF2": [4.1, 4.1, 4.0], "optB88-vdW": [4.1, 4.1, 4.0], "HSE06-D3(BJ)": [4.1, 4.1, 4.0], "ωB97M-V": [4.1, 4.1, 4.0], "spread": [0.0, 0.0, 0.0]}, "other_reactions": [{"equation": "O–H* + HfCp(NMe₂)₃ → O–Hf(NMe₂)₃* + CpH", "doubts": ["Some of these results are doubtful; see the notes after them."], "r²SCAN+rVV10": {"reaction_energy_with_the_by_product_in_the_gas_eV": -0.67}, "notes_on_the_results": {"doubts": ["Another proposed path, which might be lower, came to nothing in DFT."]}}], "notes_on_the_results": {"doubts": ["One of its paths starts from a minimum at about -1.8 eV in r²SCAN+rVV10, which lies below the bound molecule but wasn't counted as whole. A molecule that settles there is held more firmly, and may face higher barriers, than is given."]}}}, "inhibitor_on_the_clean_surfaces": {"Cu(111)": {"cell": "0.88 nm², 64 atoms before the gas, 4×4 k-points and 510 eV", "whole_molecule": {"held_by": "1 bond between its C and the face's Cu", "shortest_distances_Å": {"its C to the face's Cu": 1.98}, "bader_charge_of_the_bound_molecule_e": 0.11, "binding_energy_eV": {"r²SCAN+rVV10": -1.77, "rev-vdW-DF2": -1.48, "optB88-vdW": -1.54, "spread": "0.29 eV (16%)"}, "vibrations": "calculated", "desorption": {"log10_prefactor_per_second_at_250_C": 17.2, "log10_rate_constant_per_second": {"r²SCAN+rVV10": [-2.7, 1.2, 3.7], "rev-vdW-DF2": [0.8, 3.9, 6.1], "optB88-vdW": [0.0, 3.3, 5.5], "spread": [3.5, 2.7, 2.4]}}}, "fastest_reaction_by_r²SCAN+rVV10_at_250_C": {"equation": "IMe → C₅H₇N₂* + H*, by C–H scission", "doubts": ["Some of these results are doubtful; see the notes after them."], "sort": "scission of one of its C–H bonds", "lengths_at_its_top_Å": {"C–H, parting": 1.64}, "bader_charge_of_the_gas's_atoms_at_its_end_e": -0.54, "barrier_eV": {"r²SCAN+rVV10": 1.09, "rev-vdW-DF2": 1.17, "optB88-vdW": 1.27, "spread": "0.18 eV (17%)"}, "top_eV": {"r²SCAN+rVV10": -0.68, "rev-vdW-DF2": -0.31, "optB88-vdW": -0.27, "spread": "0.41 eV (60%)"}, "reaction_energy_eV": {"r²SCAN+rVV10": -1.54, "rev-vdW-DF2": -1.08, "optB88-vdW": -1.08, "spread": "0.46 eV (30%)"}, "vibrations": "calculated", "log10_prefactor_per_second_at_250_C": 12.3, "notes_on_the_results": {"doubts": ["By r²SCAN+rVV10 at 250 °C its H could return within a second, so its rate holds only if that H is carried off."]}}, "log10_rate_of_the_fastest_reaction_per_site_per_second": {"r²SCAN+rVV10": [1.2, 3.3, 4.7], "rev-vdW-DF2": [0.3, 2.6, 3.4], "optB88-vdW": [-0.9, 1.6, 2.9], "spread": [2.1, 1.7, 1.8]}}, "SiO₂": {"cell": "1.45 nm², 101 atoms before the gas, 1×1 k-points and 540 eV", "whole_molecule": "No adsorbed state in which it stays whole is given.", "fastest_reaction_by_r²SCAN+rVV10_at_250_C": {"equation": "O–H* + IMe → O* and (IMe·H)*", "doubts": ["Some of these results are doubtful; see the notes after them."], "sort": "protonation of its carbene by the face's O–H", "bader_charge_of_the_gas's_atoms_at_its_end_e": 0.66, "reaction_energy_eV": {"r²SCAN+rVV10": -2.14, "rev-vdW-DF2": -2.17, "optB88-vdW": -2.38, "HSE06-D3(BJ)": -2.19, "ωB97M-V": -2.01, "spread": "0.37 eV (17%)"}, "vibrations": "calculated", "notes_on_the_results": {"doubts": ["No barrier was found on the path to its product, so its rate is an upper limit."]}}, "log10_rate_of_the_fastest_reaction_per_site_per_second": {"r²SCAN+rVV10": [5.4, 5.4, 3.9], "rev-vdW-DF2": [5.4, 5.4, 4.2], "optB88-vdW": [5.4, 5.4, 5.2], "HSE06-D3(BJ)": [5.4, 5.4, 4.3], "ωB97M-V": [5.4, 5.2, 2.8], "spread": [0.0, 0.2, 2.4]}, "notes_on_the_results": {"doubts": ["No bound state of the whole molecule was found, as the poses that DFT relaxed reacted."]}}}, "inhibitor_layers": {"Cu(111)": {"form": "a layer of C₅H₇N₂ from IMe, held by C–Cu bonds (IMe → C₅H₇N₂* + ½ H₂)", "molecules_in_the_cell": 5, "molecules_per_nm2": 3.4, "height_Å": 5.3, "bonds_to_the_face": {"C–Cu": {"for_each_molecule": 2.0, "mean_Å": 1.99}}, "share_of_the_face_hidden_from_above": 0.92, "widest_opening_from_above_Å": 1.2, "widest_opening_with_one_missing_Å": 2.2, "energy_of_adding_the_first_eV": {"r²SCAN+rVV10": -1.26, "rev-vdW-DF2": -0.97, "optB88-vdW": -1.02, "spread": "0.29 eV (23%)"}, "loss_by_H₂O": {"equation": "C₅H₇N₂* + H₂O → IMe + OH*", "doubts": ["Some of these results are doubtful; see the notes after them."], "top_eV": {"r²SCAN+rVV10": 0.32, "rev-vdW-DF2": 0.48, "optB88-vdW": 0.43, "spread": "0.16 eV (50%)"}, "reaction_energy_with_the_by_product_in_the_gas_eV": {"r²SCAN+rVV10": 0.61, "rev-vdW-DF2": 0.49, "optB88-vdW": 0.54, "spread": "0.12 eV (20%)"}, "vibrations": "calculated", "log10_rate_per_molecule_per_second": {"r²SCAN+rVV10": [-1.8, -1.2, -0.7], "rev-vdW-DF2": [-3.7, -2.7, -2.0], "optB88-vdW": [-3.1, -2.2, -1.6], "spread": [1.9, 1.5, 1.3]}, "notes_on_the_results": {"doubts": ["The layer is crowded, in that its weakest molecule gains 0.6 eV less than a lone one in r²SCAN+rVV10. Any one molecule's loss can relieve that, so a fast loss may only thin the layer."]}}}, "SiO₂": {"form": "a layer of C₅H₉N₂ from IMe, in place of some of the face's H (IMe + H* → C₅H₉N₂*)", "doubts": ["Some of these results are doubtful; see the notes after them."], "molecules_in_the_cell": 1, "molecules_per_nm2": 0.7, "height_Å": 2.6, "share_of_the_face_hidden_from_above": 0.25, "widest_opening_from_above_Å": 9.8, "face's_protons_left_in_the_cell": {"O–H": 5}, "energy_of_adding_the_first_eV": {"r²SCAN+rVV10": -2.24, "rev-vdW-DF2": -2.24, "optB88-vdW": -2.5, "HSE06-D3(BJ)": -2.26, "ωB97M-V": -2.17, "spread": "0.33 eV (15%)"}, "notes_on_the_results": {"doubts": ["The layer that we call full hides 25% of the face, not counting the face's own groups, and has an opening 9.8 Å wide. One more molecule can be added, and only our criterion on its energy stops the layer there."]}}}, "precursor_on_a_full_layer": {"Cu(111)": {"cell": "1.48 nm², with 178 atoms in the slab and its layer, 2×2 k-points and a cutoff of 510 eV", "not_searched": ["No attack on the inhibitor was searched, since none of the usual sorts suits it and this precursor.", "The clean face's reaction HfCp(NMe₂)₃ → Hf(NMe₂)₃* + C₅H₅* wasn't searched here."], "whole_molecule": {"held_by": "no bond or hydrogen bond, going by distances", "shortest_distances_Å": {"its H to an inhibitor's H": 2.18}, "height_of_its_Hf_above_the_undisturbed_layer's_highest_heavy_atom_Å": 3.1, "bader_charge_of_the_bound_molecule_e": -0.01, "binding_energy_eV": {"r²SCAN+rVV10": -0.83, "rev-vdW-DF2": -0.7, "optB88-vdW": -1.02, "spread": "0.32 eV (39%)"}, "vibrations": "estimated", "desorption": {"log10_prefactor_per_second_at_250_C": 19.1, "log10_rate_constant_per_second": {"r²SCAN+rVV10": [10.6, 12.2, "at once"], "rev-vdW-DF2": [12.1, "at once", "at once"], "optB88-vdW": [8.2, 10.3, 11.7], "spread": [3.9, null, null]}}}, "fastest_reaction_by_r²SCAN+rVV10_at_250_C": {"equation": "HfCp(NMe₂)₃ → C₁₁H₂₂HfN₃* + H*, by C–H scission", "doubts": ["Some of these results are doubtful; see the notes after them."], "sort": "scission of one of its C–H bonds", "lengths_at_its_top_Å": {"C–H, parting": 2.01}, "barrier_eV": {"r²SCAN+rVV10": 1.82, "rev-vdW-DF2": 1.99, "optB88-vdW": 2.01, "spread": "0.19 eV (10%)"}, "reaction_energy_eV": {"r²SCAN+rVV10": 0.43, "rev-vdW-DF2": 0.79, "optB88-vdW": 0.48, "spread": "0.36 eV (84%)"}, "vibrations": "estimated", "log10_prefactor_per_second_at_250_C": 11.7, "notes_on_the_results": {"doubts": ["By r²SCAN+rVV10 at 250 °C its H could return within a second, so its rate holds only if that H is carried off.", "Its product has a HfC₁₁H₂₂N₃ with no bond to the face or the layer. Whether that would stay wasn't calculated.", "The search moved inhibitors by up to 3.0 Å across the face, and the energies include that. No barrier to those moves was calculated, so the layer may block more than this shows."]}}, "log10_rate_of_the_fastest_reaction_per_site_per_second": {"r²SCAN+rVV10": [-14.8, -12.7, -11.2], "rev-vdW-DF2": [-18.4, -15.6, -13.6], "optB88-vdW": [-14.8, -12.7, -11.2], "spread": [3.6, 2.9, 2.4]}}, "SiO₂": {"note": "These take the layer as given, though r²SCAN+rVV10 doesn't show it to stay at 350 °C.", "cell": "1.45 nm², with 116 atoms in the slab and its layer, 1×1 k-points and a cutoff of 540 eV", "not_searched": ["No attack on the inhibitor was searched, since none of the usual sorts suits it and this precursor.", "The clean face's reaction O–H* + HfCp(NMe₂)₃ → O–Hf(NMe₂)₃* + CpH wasn't searched here."], "whole_molecule": {"held_by": "bonding of its Hf to the face's O", "shortest_distances_Å": {"its Hf to the face's O": 2.39}, "height_of_its_Hf_above_the_undisturbed_layer's_highest_heavy_atom_Å": 1.0, "bader_charge_of_the_bound_molecule_e": -0.02, "binding_energy_eV": {"r²SCAN+rVV10": -0.76, "rev-vdW-DF2": -0.54, "optB88-vdW": -0.89, "HSE06-D3(BJ)": -0.67, "ωB97M-V": -0.86, "spread": "0.35 eV (46%)"}, "vibrations": "estimated", "desorption": {"log10_rate_constant_per_second": {"r²SCAN+rVV10": ["at once", "at once", "at once"], "rev-vdW-DF2": ["at once", "at once", "at once"], "optB88-vdW": [11.7, "at once", "at once"], "HSE06-D3(BJ)": ["at once", "at once", "at once"], "ωB97M-V": [12.0, "at once", "at once"]}}}, "log10_rate_of_the_fastest_reaction_per_site_per_second": {"r²SCAN+rVV10": [4.1, 4.1, 4.0], "rev-vdW-DF2": [4.1, 4.0, 3.6], "optB88-vdW": [4.1, 4.1, 4.0], "HSE06-D3(BJ)": [4.1, 4.1, 4.0], "ωB97M-V": [4.1, 4.1, 4.0], "spread": [0.0, 0.1, 0.4]}}}, "precursor_on_a_layer_with_one_molecule_missing": {"Cu(111)": {"cell": "1.48 nm², with 164 atoms in the slab and its layer, 2×2 k-points and a cutoff of 510 eV", "not_searched": ["No attack on the inhibitor was searched, since none of the usual sorts suits it and this precursor.", "The clean face's reaction HfCp(NMe₂)₃ → Hf(NMe₂)₃* + C₅H₅* wasn't searched here."], "whole_molecule": {"held_by": "no bond or hydrogen bond, going by distances", "shortest_distances_Å": {"its H to an inhibitor's H": 2.09}, "height_of_its_Hf_above_the_undisturbed_layer's_highest_heavy_atom_Å": 2.1, "bader_charge_of_the_bound_molecule_e": -0.02, "binding_energy_eV": {"r²SCAN+rVV10": -0.99, "rev-vdW-DF2": -0.77, "optB88-vdW": -1.12, "spread": "0.35 eV (35%)"}, "vibrations": "estimated", "desorption": {"log10_prefactor_per_second_at_250_C": 19.1, "log10_rate_constant_per_second": {"r²SCAN+rVV10": [8.7, 10.7, 12.0], "rev-vdW-DF2": [11.3, 12.8, "at once"], "optB88-vdW": [7.1, 9.4, 11.0], "spread": [4.2, 3.4, null]}}}, "fastest_reaction_by_r²SCAN+rVV10_at_250_C": {"equation": "HfCp(NMe₂)₃ → C₁₁H₂₂HfN₃* + H*, by C–H scission", "doubts": ["Its way in between the inhibitors wasn't followed all the way from the gas, and may have a higher point.", "Some of these results are doubtful; see the notes after them."], "sort": "scission of one of its C–H bonds", "lengths_at_its_top_Å": {"C–H, parting": 2.09}, "barrier_eV": {"r²SCAN+rVV10": 1.66, "rev-vdW-DF2": 1.78, "optB88-vdW": 1.86, "spread": "0.20 eV (12%)"}, "top_eV": {"r²SCAN+rVV10": 0.68, "rev-vdW-DF2": 1.02, "optB88-vdW": 0.74, "spread": "0.34 eV (50%)"}, "reaction_energy_eV": {"r²SCAN+rVV10": 0.24, "rev-vdW-DF2": 0.64, "optB88-vdW": 0.34, "spread": "0.40 eV (167%)"}, "vibrations": "estimated", "log10_prefactor_per_second_at_250_C": 11.9, "notes_on_the_results": {"doubts": ["By r²SCAN+rVV10 at 250 °C its H could return within a second, so its rate holds only if that H is carried off.", "Its saddle wasn't followed down to the reactants and the products.", "Its product has a HfC₁₁H₂₂N₃ with no bond to the face or the layer. Whether that would stay wasn't calculated.", "The search moved inhibitors by up to 2.4 Å across the face, and the energies include that. No barrier to those moves was calculated, so the layer may block more than this shows."]}}, "log10_rate_of_the_fastest_reaction_per_site_per_second": {"r²SCAN+rVV10": [-10.9, -9.5, -8.5], "rev-vdW-DF2": [-14.9, -12.7, -11.2], "optB88-vdW": [-11.7, -10.1, -9.0], "spread": [4.0, 3.2, 2.7]}, "other_reactions": [{"equation": "HfCp(NMe₂)₃ → Hf(C₅H₅)(NMe₂)₂* + NMe₂*", "doubts": ["Some of these results are doubtful; see the notes after them."], "r²SCAN+rVV10": {"reaction_energy_eV": 1.35}, "notes_on_the_results": {"doubts": ["At 250 °C its product mostly falls back.", "The search moved inhibitors by up to 2.5 Å across the face, and the energies include that. No barrier to those moves was calculated, so the layer may block more than this shows."]}}]}, "SiO₂": "The cell holds one molecule, so this is the clean surface."}, "comparison": {"about": "These are calculated steps on ideal slabs, and no forecast of whether or where a film grows, even where the methods agree. A rule that we built on such steps called 22 of 50 published cases of selective deposition rightly (44%), where always saying “no selectivity” gets 25. What follows comes from the same states as the rates above. The precursor's uptake is how often an empty site gains it for at least a second. Where the bound molecule stays that long, every collision is assumed to count, less any that a calculated saddle before that state turns back. Otherwise it's the collisions times the chance of its likeliest reaction that leaves its central atom there. It has a range where a product can fall back or carry that atom off, or where the whole molecule, if it ignored its neighbours, would fill most sites but leaves within a second, as the further step that uses that state up takes a second or no time. Where r²SCAN+rVV10 has a by-product leave within that second, its calculated exit is the further step, and gives no range. By our own criterion the inhibitor stays where a lone molecule takes the layer's form within 100 s at 100 Pa, and then can't return to the gas within a second. A form that loses an H to a metal, or an acidic one to a bare metallic nitride's N or a metal's adsorbed O (whose hop to the metal is assumed), stays instead unless it's over 0.2 eV uphill in free energy, with that H adsorbed or gone as H₂ at 0.1 Pa, and always where we lack the H's energy. The layer is then taken to be complete, unless heat removes one of its molecules, or takes one over the top of a scission on a metal (other than a β hydrogen's), within a second, which may only thin it, and the precursor then has no rate. Nor has it where a form that wouldn't last crosses such a top, or loses one of two fragments other than H, sooner than it returns to the gas. Otherwise, where no form stays the surface is taken to be clean, though a few molecules may still break there, and where only another form does, whose layer wasn't calculated, the precursor has no rate. A layer is full by our own cut-off on what a further molecule gains, and a missing molecule's site is as it was before the inhibitor came. Further bonds, cross-links and reactions of a molecule's leftover ligands are left out, and only a few sorts of loss were searched. A form that has given off a by-product is assumed not to return, though on a hydroxylated oxide it might, by taking a neighbouring OH's proton.", "the_inhibitor's_fate": {"Cu(111)": {"note": "These leave out its decomposition, which has no calculated rate.", "r²SCAN+rVV10": ["stays unless it decomposes", "stays unless it decomposes", "stays unless it decomposes"], "rev-vdW-DF2": ["stays but may not fill its layer", "stays but may not fill its layer", "stays but may not fill its layer"], "optB88-vdW": ["stays unless it decomposes", "stays but may not fill its layer", "stays but may not fill its layer"]}, "SiO₂": {"note": "These leave out its decomposition, which has no calculated rate.", "r²SCAN+rVV10": ["stays", "stays", "doesn't stay"], "rev-vdW-DF2": ["stays", "stays", "doesn't stay"], "optB88-vdW": ["stays", "stays", "stays"], "HSE06-D3(BJ)": ["stays", "stays", "doesn't stay"], "ωB97M-V": ["stays", "stays", "doesn't stay"]}}, "log10_of_the_precursor's_uptake_on_Cu(111)_over_that_on_SiO₂": {"without the inhibitor": {"r²SCAN+rVV10": [0.0, -0.1, -0.8], "rev-vdW-DF2": [-1.6, -2.5, -3.1], "optB88-vdW": [-0.1, -0.8, -1.6], "spread": [1.6, 2.4, 2.3]}}, "at_250_C": {"the inhibitor": "By r²SCAN+rVV10, on Cu(111) the inhibitor stays unless it decomposes, and on SiO₂ it stays. On Cu(111) the layer's form lasts only if the H that it loses is carried off. On Cu(111) H₂O removes a better-held molecule of the layer in about 10^1 s (C₅H₇N₂* + H₂O → IMe + OH*, +0.6 eV), which may only thin it, as it's crowded. What that leaves can differ from the calculated gap. On Cu(111) no rate is given for the layer's loss by heat. On SiO₂ one more molecule would still lower the free energy, by about 0.2 eV, so a real layer may be denser, and may block better. On SiO₂ the layer that we call full hides only 25% of the face, not counting any groups of the face's own. On SiO₂ no rate is given for the layer's loss by heat or H₂O.", "without the inhibitor": "By r²SCAN+rVV10, on Cu(111) the precursor is taken up by reacting (HfCp(NMe₂)₃ → C₁₁H₂₂HfN₃* + H*, by C–H scission), at about 10^4 s⁻¹. On Cu(111) that holds only if the H that it loses doesn't return, which is unlikely unless it reacts further, as the step is uphill in free energy even with that H gone as H₂. On SiO₂ the precursor is taken up by reacting (O–H* + HfCp(NMe₂)₃ → O–Hf(C₅H₅)(NMe₂)₂* + HNMe₂), at about 10^4 s⁻¹. Its calculated uptake is within tenfold on the two by r²SCAN+rVV10 and optB88-vdW, but at least tenfold faster on SiO₂ by rev-vdW-DF2. It's over 1 s⁻¹ on both by all 3 methods."}}, "run_times": {"about": "Measured hours of all the calculations that this pair draws on, most of which other records share. A card is a GPU.", "programs": ["dft", "dft", "PET-MAD-S 1.6.0", "dft-python", "simple-dftd3 1.7"], "r²SCAN+rVV10": {"core_hours": 2065.74, "card_hours": 0.39}, "rev-vdW-DF2": {"core_hours": 204.86}, "optB88-vdW": {"core_hours": 193.49}, "HSE06-D3(BJ)": {"core_hours": 24.07, "card_hours": 0.1}, "ωB97M-V": {"core_hours": 63.11, "card_hours": 0.21}, "searches, and other runs": {"core_hours": 564.51, "card_hours": 0.25}}}